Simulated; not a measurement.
{"formula": "Mn5In3O12", "space_group": "P1", "property": "magnetic ground state among collinear orders", "method": {"name": "r²SCAN+U (U = 1.7 eV on Mn)", "program": "dft", "known_error": "On oxides and halides with a U in our tests, it told rightly whether a magnet has a net moment or is an antiferromagnet in 158 of 184, missed measured ordered moments by 0.3 μB on average, and gave an order to 10 of 11 that really have none. Its competing phases and elements may have used any of our builds. Put on one zero, their energies agreed within 0.13 meV per atom in nine of ten, but about one magnetic run in fifty ended in another state."}, "notes": ["The moments are spins alone, and a site's is that within a sphere whose radius is about 0.4 of its atom's shortest bond.", "A label such as Mn1 counts that element's sites, in the structure's order.", "The polarisation is averaged over about 0.1 eV."], "caution": "Some of these results are doubtful; see the notes after them.", "values": {"magnetic_order": "ferromagnetic", "kind_of_order_is_decided_in_this_method": false, "net_moment_μB_per_formula_unit": 20.0, "magnetisation_T": 1.1, "site_moments_μB": {"Mn1": 3.49, "Mn2": 3.11, "Mn3": 4.15, "Mn4": 3.11, "Mn5": 3.49, "O3": -0.04, "O8": -0.03}, "spin_polarisation_at_fermi_level_percent": 100, "whole_band_gap_of_the_insulating_spin_eV": 3.63, "list_of_orders": [{"order": "parallel spins", "energy_meV_per_magnetic_atom": 0}, {"order": "spins opposed in all of the Mn1–Mn3 pairs at 3.02 Å, all of the Mn2–Mn3 pairs at 3.11 Å, none of the Mn1–Mn4 pairs at 3.68 Å, none of the Mn2–Mn5 pairs at 3.69 Å, none at 3.71 Å and none of the Mn1–Mn2 pairs at 3.95 Å", "energy_meV_per_magnetic_atom": 3.8}, {"order": "spins opposed in none of the Mn1–Mn3 pairs at 3.02 Å, none of the Mn2–Mn3 pairs at 3.11 Å, none of the Mn1–Mn4 pairs at 3.68 Å, none of the Mn2–Mn5 pairs at 3.69 Å, none at 3.71 Å and all of the Mn1–Mn2 pairs at 3.95 Å", "energy_meV_per_magnetic_atom": 14.8}, {"order": "spins opposed in all of the Mn1–Mn3 pairs at 3.02 Å, all of the Mn2–Mn3 pairs at 3.11 Å, all of the Mn1–Mn4 pairs at 3.68 Å, all of the Mn2–Mn5 pairs at 3.69 Å, all at 3.71 Å and none of the Mn1–Mn2 pairs at 3.95 Å", "energy_meV_per_magnetic_atom": 101}]}, "structure": {"cell": {"a": 5.119, "b": 5.329, "c": 7.789, "alpha": 89.85, "beta": 88.8, "gamma": 89.76}, "sites": [["Mn", "1a", 0, 0, 0], ["Mn", "1a", 0.0034, 0.9987, 0.5072], ["Mn", "1a", 0.0181, 0.4478, 0.7612], ["Mn", "1a", 0.4959, 0.4978, 0.002], ["Mn", "1a", 0.5006, 0.4983, 0.5096], ["In", "1a", 0.4789, 0.9399, 0.7485], ["In", "1a", 0.523, 0.0593, 0.2624], ["In", "1a", 0.9745, 0.5587, 0.2453], ["O", "1a", 0.1279, 0.9374, 0.2719], ["O", "1a", 0.191, 0.6937, 0.9457], ["O", "1a", 0.1979, 0.7024, 0.5841], ["O", "1a", 0.3075, 0.1931, 0.9316], ["O", "1a", 0.3135, 0.1906, 0.559], ["O", "1a", 0.37, 0.4393, 0.2381], ["O", "1a", 0.6246, 0.56, 0.7727], ["O", "1a", 0.6972, 0.7973, 0.0813], ["O", "1a", 0.7002, 0.7963, 0.443], ["O", "1a", 0.7984, 0.2962, 0.0689], ["O", "1a", 0.8032, 0.2951, 0.4262], ["O", "1a", 0.8746, 0.0626, 0.7372]], "relaxed_in": "r²SCAN+U (U = 1.7 eV on Mn)", "starting_structure": "a calculated one from the Alexandria database"}, "ground_state": {"method": "r²SCAN+U", "program": "dft", "energy_above_hull_meV_per_atom": 58}, "notes_on_the_results": {"notes": ["By their coarse meshes of k-points, the list's energies can be several meV off.", "The magnetic order is undecided, since the lowest states are too close to rank with confidence. One of them has a net moment of 10.0 μB per formula unit, and the values are for another. The pairs that O bridges at over 140° are Mn–O–Mn at 3.69 Å (141 to 144°) and 3.71 Å (142°).", "This is the lowest state found from 41 collinear starts. The list's distances and energies, per Mn, are from rougher runs with fewer k-points, on the structure relaxed from parallel spins. With the two compared states relaxed and with the full k-points, the best other state lies 2.0 meV per Mn higher. The list leaves out further states, from +15.9 up.", "The electrons with a U may settle in several states, and this is the lowest that a search found in this cell.", "It is a half-metal, with its gap in the minority spin.", "The crystal comes out as a metal with its U, which suits insulators: a U favours moments, and an order of charges or orbitals that would open a gap can be missed."]}}